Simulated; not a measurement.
{"formula": "CuInAl", "space_group": "P4/nmm", "property": "plasma frequency and Fermi velocity", "method": {"name": "r²SCAN", "program": "The DFT code and BoltzTraP2 26.3.1", "known_error": "In our tests on 28 metals, its plasma frequencies missed the measured ones by 13% in the median and were mostly too high, most of all in the magnets Fe and FeSn, at 1.7 and 2.6 times the measured."}, "notes": ["BoltzTraP2 interpolated the bands from 432 irreducible k-points. The sums over the Fermi surface are at 300 K, without spin–orbit coupling. The plasma frequency is Drude's, unscreened. All electrons are taken to have one mean free path λ, which isn't calculated. Correlations that make electrons heavier are left out."], "structure": {"origin_choice": 2, "cell": {"a": 4.254, "c": 6.009}, "sites": [["Cu", "2c", 0.25, 0.25, 0.2794], ["In", "2a", 0.75, 0.25, 0], ["Al", "2b", 0.75, 0.25, 0.5]], "relaxed_in": "r²SCAN", "starting_structure": "a calculated one from the Open Quantum Materials Database"}, "values": {"plasma_frequency_eV": 7.52, "rms_fermi_velocity_1e5_m_per_s": 11.6, "resistivity_times_mean_free_path_1e-16_ohm_m2": 10.6, "lowest_plasma_frequency_eV": 6.87, "highest_plasma_frequency_eV": 7.82, "resistivity_times_mean_free_path_along_best_axis_1e-16_ohm_m2": 9.91, "resistivity_times_mean_free_path_along_worst_axis_1e-16_ohm_m2": 12.2}, "ground_state": {"method": "r²SCAN", "program": "dft", "energy_above_hull_meV_per_atom": 61, "magnetic_order": "none"}, "notes_on_the_results": {"notes": ["The plasma frequency is 7.82 eV in the ab plane and 6.87 along c, with a root mean square of 7.52. On their own k-mesh, these sums have 0.29 states per eV and atom at the Fermi level.", "The resistivity times λ is 9.91 × 10⁻¹⁶ Ω m² in the ab plane and 12.2 along c, with a harmonic mean of 10.6."]}, "run_times": {"this_property": ["r²SCAN single point with band energies, 4 runs (6 atoms, 392 k-points): from 9 s (bands at 75 k-points) to 16 s (bands at 320 k-points) on 4 vCPUs, summing to 46 s.", "r²SCAN single point with band energies (6 atoms, 392 k-points, bands at 432 k-points): 6 s on 16 vCPUs (AMD EPYC).", "BoltzTraP2, band interpolation and Boltzmann transport, 3 runs (6 atoms, 6 bands): from 10 s (75 irreducible k-points) to 11 s (432 irreducible k-points) on 4 vCPUs (Intel Xeon), summing to 32 s.", "Together these used 6.8 vCPU-minutes."]}}